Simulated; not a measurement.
{"formula": "NaLiPbO3", "space_group": "C2/m", "property": "spin–orbit splittings at the band edges", "method": {"name": "r²SCAN with spin–orbit coupling", "program": "dft", "known_error": "In our tests on 11 semiconductors with no atom heavier than tellurium, r²SCAN's split-off energies were typically 5% under the measured ones (in Carrier and Wei, arXiv:cond-mat/0403409), while its gaps are usually too narrow, and its spin splittings have had only one test against measurement (Sakano et al., arXiv:1205.3005)."}, "notes": ["The bands, and so the gap, were made self-consistent with spin–orbit coupling, with no atom moved.", "The crystal has an inversion, which with time reversal keeps every level twofold, so no band's spins are split.", "Coordinates of k are in the reciprocal axes of the conventional cell.", "The remaining notes are on the crystal's structure and ground state.", "The gap in r²SCAN is typically 20 to 30% too narrow, by our tests."], "structure": {"cell": {"a": 5.63, "b": 9.653, "c": 5.591, "beta": 108.37}, "sites": [["Na", "4g", 0, 0.3426, 0], ["Li", "2a", 0, 0, 0], ["Li", "2d", 0, 0.5, 0.5], ["Pb", "4h", 0, 0.167, 0.5], ["O", "4i", 0.2082, 0, 0.7431], ["O", "8j", 0.2419, 0.3321, 0.7202]], "relaxed_in": "r²SCAN", "starting_structure": "a calculated one from the Open Quantum Materials Database"}, "values": {"r²SCAN_gap_without_the_coupling_eV": 1.96, "r²SCAN_gap_with_the_coupling_eV": 1.97, "valence_top_at": "zone-boundary point k = (0, 0, 0.5)", "conduction_bottom_at": "Γ", "valence_spin_splitting_meV": 0, "valence_spin_splitting_coefficient_α_eV_Å": 0, "conduction_spin_splitting_meV": 0, "conduction_spin_splitting_coefficient_α_eV_Å": 0}, "ground_state": {"method": "r²SCAN", "program": "dft", "energy_above_hull_meV_per_atom": 8, "magnetic_order": "none"}, "notes_on_the_results": {"notes": ["Without the coupling, neither edge is a threefold level that lies clear of the other bands, so no split-off energy is given."]}, "run_times": {"this_property": ["r²SCAN+SOC single point with band energies (12 atoms, 4×4×4 k-mesh, with a search for the band edges over many further k-points): 11 s on 16 vCPUs (Intel Xeon)."]}}